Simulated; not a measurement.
{"step": "Al(CH3)3* + RuCl4* → Al(CH3)3Cl* + RuCl3*", "face": "RuAl(100)", "about": "Part of a network of reactions for the thermal atomic layer deposition of RuAl on itself. The slab was cut from the crystal at rev-vdW-DF2's lattice (a = 2.993 Å), and is 8.8 Å thick, with its lowest 57% of atoms held and Al outermost. In rev-vdW-DF2 it had the lowest surface energy of 8 endings of 5 low-index faces that aren't polar, each in its smallest cell, at chemical potentials midway between those of the film's equilibria with its two neighbouring solids. In rev-vdW-DF2's tests of this slab with Cl, CO and an adatom, a finer k-mesh than the energies' moved an energy of adsorption by up to 0.02 eV (0.9%), a wider cell (where the site was the same) by 0.02 eV (0.9%), and more held layers by 0.02 eV (1.2%), where the percentages are of those energies' mean size.", "method": "Plane-wave PAW DFT in our DFT code. rev-vdW-DF2 made the structures and vibrations, from starts that learned potentials proposed, and r²SCAN+rVV10, optB88-vdW and RPBE are single points on those structures. optB88-vdW is close kin to rev-vdW-DF2, so their agreement shows little, and RPBE has no dispersion, so it binds large fragments too weakly. A star marks what is adsorbed. Each fragment is alone in its cell on a clean face, where a film that grows is crowded and rough. Energies are electronic, with no zero-point energy unless they say so. The slab is Al48Ru36, with its lowest 48 atoms held, in a cell of 1.07 nm² by 25 Å, with a dipole correction. Its k-mesh is 2×2 shifted for structures and 3×3 for energies, which are extrapolated from a Gaussian smearing of 0.2 eV. Each energy had a search for lower electronic states. rev-vdW-DF2's also tested for a magnet, and the other methods have spin only where it found one. Wavenumbers are with the slab held still, so by the reduced mass the stretch of a bond to one of its atoms is too low, by up to about half where that atom is much the lighter. Reactants and products are each at their lowest found, and apart, from runs that aren't among those timed here. For a metal complex that any cycle doses, a whole silane, H2, O2, O3 and N2O, that is only among the forms in which it lands from the gas. Atoms count as bonded within 1.22 times the sum of their covalent radii plus 0.1 Å, and hollows of different stacking aren't told apart.", "search": "The learned potential PET-MAD began 18 scans and 40 guesses with the bonds half made, and refined the lowest, which it also tried at 24 other places. Another learned potential climbed from 32 copies of the lowest tops. DFT tried 3 of the lowest paths, and a lower one may exist. Moves between sites and conformers are taken to be faster than the step. One calculator jumped between all these structures, which is the likely cause of any warning on its trajectory's energy.", "known_errors": ["Against 15 barriers of small molecules on Ru, Rh, Ir and NiAl, derived from measurements (three are those of functionals that match molecular beams, one of them RPBE), the mean absolute error was 0.41 eV (46% of the mean size) in rev-vdW-DF2, 0.50 (55%) in r²SCAN+rVV10, 0.35 (39%) in optB88-vdW and 0.16 (18%) in RPBE. On average rev-vdW-DF2 put the 7 from the gas 0.56 eV (77%) too low, the 5 splittings on the surface 0.29 eV (31%) too low and the 3 recombinations 0.28 eV (22%) too high. In rev-vdW-DF2, 29 differences between them of over 0.2 eV (0.87 on average) were 58% off, and 86% had the right sign. So rev-vdW-DF2 missed our pass mark (0.2 eV and 25%, with differences under 50% off and 85% right in sign). RPBE met it. Trends between faces are barely tested. No measured case had a halogen, a precursor or a large ligand, or was on Mo or a silicide.", "In all 26 whole reactions that were checked against tabulated enthalpies (of metal halides, carbonyls and RuO₄), all four methods put the way from the gaseous precursor to the film too far uphill, by a mean 1.6 to 1.9 eV a molecule (47% to 57% of the mean size). Their spread doesn't show this error, and how it's shared among the steps is unknown.", "A random 162 steps were searched again on PET-MAD alone, about three times as hard and from another seed. In rev-vdW-DF2 its top was over 0.1 eV lower (about 14% of a typical barrier) in 24, and that much higher in 11. Only 10 of the lower ones were converged saddles that lead to the products, and those were at most 0.5 eV lower.", "As a test of the program alone, VASP made r²SCAN+rVV10 single points on the same structures for 1099 steps of smaller fragments without spin. Its barriers differed from our DFT code's by a mean 0.004 eV (0.6% of their mean size), and by at most 0.03."], "outcome": "The top is a saddle that was converged on DFT's forces, with a negative curvature along its mode. DFT relaxations from its two sides gave the structures before and after it. Those could stop at 0.05 eV/Å, so either may be a shelf and no true minimum.", "top_above_the_reactants_eV": {"rev-vdW-DF2": 0.6, "r²SCAN+rVV10": 0.53, "optB88-vdW": 0.56, "RPBE": 0.98, "range": "0.45 eV, 67% of their mean size (0.07 eV without RPBE)"}, "rates": {"about": "By transition-state theory, at kT/h over the highest in free energy of the top and the two sides, with no tunnelling, diffusion or count of equivalent paths. Where two fragments meet, a constant is per site, and is to be multiplied by both coverages. The adsorbate's atoms vibrate harmonically on a rigid slab, with imaginary modes and those under 50 cm⁻¹ raised to that, which understates the entropy of what is loosely bound.", "°C": [200, 300, 400], "forward": {"rev-vdW-DF2_zero_point_change_to_the_top_eV": 0.01, "rev-vdW-DF2_prefactor_over_the_top_at_300_°C_per_s": "1.1e+12", "log10_rate_constant_per_s": {"rev-vdW-DF2": [5.5, 6.7, 7.5], "r²SCAN+rVV10": [6.4, 7.3, 8.0], "optB88-vdW": [6.0, 7.1, 7.8], "RPBE": [1.5, 3.4, 4.7], "range": [4.9, 3.9, 3.3], "range_without_RPBE": [0.9, 0.6, 0.5]}}, "backward": {"rev-vdW-DF2_zero_point_change_to_the_top_eV": 0.03, "rev-vdW-DF2_prefactor_over_the_top_at_300_°C_per_s": "2.3e+11", "log10_rate_constant_per_s": {"rev-vdW-DF2": [3.1, 4.5, 5.5], "r²SCAN+rVV10": [5.9, 6.8, 7.5], "optB88-vdW": [3.2, 4.6, 5.6], "RPBE": [-1.2, 1.0, 2.5], "range": [7.1, 5.8, 5.0], "range_without_RPBE": [2.8, 2.3, 2.0]}}}, "in_rev-vdW-DF2": {"apart": {"Al(CH3)3*": "Al to 4 Al and 1 Ru; C to 1 Al (×2)", "RuCl4*": "Ru to 4 Al; Cl to 1 Al (×4)", "Al(CH3)3Cl*": "Al to 4 Al and 1 Ru; C to 1 Al (×3); Cl to 1 Al", "RuCl3*": "Ru to 4 Al and 1 Ru; Cl to 1 Al (×3)"}, "along_the_path": {"before": {"eV_against_the_top_on_the_structures_mesh": -0.64, "parting_Ru14–Cl18_Å": 2.38, "forming_Al1–Cl18_Å": 4.52, "bonded": "Al to 4 Al and 1 Ru; C to 1 Al (×2); Ru to 4 Al; Cl to 1 Al (×4)"}, "top": {"eV_against_the_top_on_the_structures_mesh": 0.0, "parting_Ru14–Cl18_Å": 2.96, "forming_Al1–Cl18_Å": 3.54, "bonded": "Al to 4 Al and 1 Ru; C to 1 Al (×2); Ru to 4 Al; Cl to 1 Al (×3); Cl to 2 Al"}, "after": {"eV_against_the_top_on_the_structures_mesh": -0.99, "parting_Ru14–Cl18_Å": 4.44, "forming_Al1–Cl18_Å": 2.54, "bonded": "Al to 4 Al and 1 Ru; C to 1 Al (×3); Ru to 4 Al and 1 Ru; Cl to 1 Al (×4)"}}, "at_the_top": {"bonds_to_the_slab_Å": {"Al1–Al(s)": [2.59, 2.65, 2.85, 2.97], "Al1–Ru(s)": [2.69], "C2–Al(s)": [2.28], "C6–Al(s)": [2.22], "Ru14–Al(s)": [2.5, 2.75, 2.79, 3.01], "Cl15–Al(s)": [2.3], "Cl16–Al(s)": [2.29], "Cl17–Al(s)": [2.34], "Cl18–Al(s)": [2.51, 2.58]}, "own_bonds_Å": {"Al1–C2": 2.08, "Al1–C6": 2.11, "Al1–C10": 2.0, "Ru14–Cl15": 2.37, "Ru14–Cl16": 2.56, "Ru14–Cl17": 2.4}, "bader_charge_e": -3.38, "bader_charges_e": {"Al1": 2.14, "C2": -0.91, "C6": -0.91, "C10": -0.72, "Ru14": -0.17, "Cl15": -0.71, "Cl16": -0.75, "Cl17": -0.72, "Cl18": -0.79}, "work_function_eV": {"clean": 3.36, "with_it": 4.36}, "d_band_centre_of_the_bonded_atoms_when_clean_eV": -1.24, "moment_of_the_cell_μB": 0.89, "largest_move_of_a_slab_atom_Å": 0.32, "wavenumbers_cm-1": "118i 36 56 70 95 109 126 130 138 146 156 167 175 184 188 192 199 213 214 232 238 247 263 267 299 314 328 456 464 497 554 587 621 643 679 689 1194 1207 1223 1367 1374 1383 1387 1390 1399 2874 2903 2920 2938 2939 2967 3013 3021 3035", "structure_Å": "Al1 0.00 0.00 1.73; C2 -0.21 1.94 2.47; H3 0.41 1.61 3.33; H4 -1.24 2.09 2.83; H5 0.22 2.94 2.29; C6 -1.85 -0.81 2.34; H7 -1.86 -0.17 3.24; H8 -2.93 -0.91 2.11; H9 -1.52 -1.82 2.62; C10 1.12 -1.21 2.85; H11 0.99 -2.29 2.63; H12 0.78 -1.10 3.89; H13 2.20 -1.01 2.82; Ru14 5.59 3.23 1.89; Cl15 6.34 1.05 2.42; Cl16 7.92 4.12 2.44; Cl17 4.87 5.48 2.36; Cl18 3.07 1.70 2.21; Ru(s) 0.22 0.01 -0.95; Al(s) -2.00 -0.47 0.15; Al(s) -0.24 2.16 0.21; Al(s) 2.42 0.51 0.10; Al(s) 0.64 -2.19 0.01; Al(s) 3.90 2.89 0.08; Al(s) 6.39 1.27 0.13; Al(s) 5.53 5.38 0.12; Al(s) 8.02 3.73 0.19"}}, "notes": ["Past the top further bonds part, to give Al(CH3)3Cl* + RuCl2* + Cl*, so the path doesn't end at the equation's products, and any backward rate follows only from detailed balance."], "doubts": ["Some of these results are doubtful; see the notes after them."], "notes_on_the_results": {"doubts": ["RuCl3* is 0.34 eV higher in rev-vdW-DF2 in the lowest pose found with no bond past the usual limit."]}, "run_times": ["a search for a fragment's poses with the learned potential PET-MAD (97 atoms): 335 s on 16 vCPUs (AMD EPYC).", "a search for a step's saddles with the learned potential PET-MAD (102 atoms): 2,349 s on 16 vCPUs (AMD EPYC).", "rev-vdW-DF2 search for a saddle and its ends in our DFT code, with the learned potential PET-MAD choosing the steps, 2 runs (102 atoms): 1,336 to 1,812 s each on 16 vCPUs (AMD EPYC).", "rev-vdW-DF2 relaxation of a slab in our DFT code (84 atoms): 28 s on 16 vCPUs (AMD EPYC).", "rev-vdW-DF2 single point on a slab in our DFT code, with a search for lower electronic states, 2 runs (84 atoms): 19 to 194 s each on 16 vCPUs (AMD EPYC).", "r²SCAN+rVV10 single point on a slab in our DFT code, with a search for lower electronic states (84 atoms): 89 s on 16 vCPUs (AMD EPYC).", "optB88-vdW single point on a slab in our DFT code, with a search for lower electronic states (84 atoms): 42 s on 16 vCPUs (AMD EPYC).", "RPBE single point on a slab in our DFT code, with a search for lower electronic states (84 atoms): 21 s on 16 vCPUs (AMD EPYC).", "searches for saddles and their ends with a learned potential, and not DFT (102 atoms): 39 s on one shared H100.", "rev-vdW-DF2 single point on a slab in our DFT code, with a search for lower electronic states (102 atoms): 167 s on 32 vCPUs (AMD EPYC).", "r²SCAN+rVV10 single point on a slab in our DFT code, with a search for lower electronic states (102 atoms): 198 s on 32 vCPUs (AMD EPYC).", "optB88-vdW single point on a slab in our DFT code, with a search for lower electronic states (102 atoms): 160 s on 32 vCPUs (AMD EPYC).", "RPBE single point on a slab in our DFT code, with a search for lower electronic states (102 atoms): 133 s on 32 vCPUs (AMD EPYC).", "rev-vdW-DF2 force constants of an adsorbate by finite differences in our DFT code, 3 runs (102 atoms): 784 to 861 s each on 16 vCPUs (AMD EPYC)."]}